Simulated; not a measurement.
{"formula": "MgZnSn2As4", "space_group": "I-4", "property": "self-trapping of a carrier as a small polaron", "of": {"carrier": "hole"}, "method": {"name": "r²SCAN+rVV10 supercell at one k-point, searched from several distortions in PBEsol, with the carrier's self-interaction avoided by taking its energy from an orbital of the distorted, neutral cell and its forces from a run with a twentieth of it", "program": "VASP 6.6.1, with our DFT code for the permittivities", "known_error": "In 34 cases in oxides and halides, of which only three were free holes, it agreed with measurement on whether a carrier traps itself."}, "notes": ["A starting distortion around a single atom was calculated for As, and for no other element.", "Only a few of the crystal's bonds and sites were distorted, so a trap elsewhere isn't ruled out.", "The values leave out spin–orbit coupling."], "caution": "The crystal's structure or ground state is in some doubt; see the notes after the results.", "structure": {"cell": {"a": 5.942, "c": 11.848}, "sites": [["Mg", "2a", 0, 0, 0], ["Zn", "2c", 0, 0.5, 0.25], ["Sn", "2b", 0, 0, 0.5], ["Sn", "2d", 0, 0.5, 0.75], ["As", "8g", 0.2376, 0.2593, 0.1288]], "relaxed_in": "r²SCAN+rVV10", "starting_structure": "a calculated one from the Open Quantum Materials Database"}, "values": {"trapping_energy_eV": 0.0}, "ground_state": {"method": "r²SCAN+rVV10", "program": "our DFT code", "energy_above_hull_meV_per_atom": 8, "magnetic_order": "none"}, "notes_on_the_results": {"notes": ["The supercell has 48 atoms, and its images lie 11.1 Å apart. In that cell, at one mean-value k-point, away from Γ, VASP relaxed one starting distortion with PBEsol, in which it never bound the hole, and then that one with r²SCAN+rVV10. In r²SCAN+rVV10, at that k-point, the undistorted cell's highest filled orbital is 76% on As, 13% on Sn and 8% on Zn, counting only what lies within spheres about the atoms.", "No self-trapped hole was found. From the likeliest starting structure it spread too far to count as localised in both functionals, even when the forces that it exerts on the atoms were artificially increased. So the trapping energy is given as 0. A large polaron, wider than the cell, isn't ruled out.", "The remaining notes are on the crystal's structure and ground state.", "At its size, the gap in r²SCAN+rVV10 is typically 20 to 40% too narrow, by our tests, and can be under half the real one."]}, "run_times": {"this_property": ["Our DFT code, r²SCAN single point, 2 runs (8 atoms): 8 s (4×4×4 k-mesh) and 13 s (200 k-points) on 4 vCPUs.", "Our DFT code, r²SCAN single point with band energies, 2 runs (8 atoms, 128 k-points): 11 s (bands at 3 k-points) and 29 s (bands at 97 k-points) on 4 vCPUs (AMD EPYC).", "Our DFT code, r²SCAN DFPT Γ-point phonons, permittivity and Born charges with their ground state (8 atoms, 200 k-points, further k-points of its own for the field's response): 2.3 min on 16 vCPUs (AMD EPYC)."]}}